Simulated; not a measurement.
{"material": "amorphous Al₀.₈Si₀.₂O₁.₆ on SiGe₃", "family": "amorphous insulators on silicon, germanium and other cubic channels", "design": {"channel": "SiGe3", "host": "Al", "guest": "Si", "share": 0.2, "nitrogen": 0}, "what": "one cell of amorphous Al₀.₈Si₀.₂O₁.₆", "formula": "Al36O72Si9", "method": "Quenched from the melt with the learned potential PET-MAD, which also gave the vibrations, and relaxed with its cell in r²SCAN (our DFT code). The gap with vibrations is from one snapshot, so its difference from the gap at rest is noisy. A gap is at Γ. It passes over one filled level for every 20 anions, and up to as many empty ones that are spread over fewer than ten atoms. Our DFT code is version 0.2.0, and VASP is version 6.6.1, in our patched build r10. PET-MAD gives forces in two ways, as the gradient of its energy and by a quicker direct prediction, which needn't agree with it. This cell was quenched with the gradient, and the glasses in the method's own check against measurements with the direct forces. The optical permittivity is from r²SCAN in VASP.", "check_against_measurements": {"summary": "This method failed its check, against internal photoemission from one group on 12 channels and photoemission from seven groups on silicon. Between channels, a change in the insulator's conduction edge over the channel's valence edge was 0.68 eV off (root mean square), where 0.5 was allowed and predicting no change gives 0.70. A change of insulator was 0.69 eV off for electrons, against 0.64, and 0.87 for holes, against 0.92. Without silica, both were about twice as far off as predicting no change. Against internal photoemission, the conduction edges of insulators other than silica lay 0.5 eV too low on silicon, on average, and 0.5 eV too high on germanium. Barriers for holes were 0.7 eV too high on average, and Al₂O₃'s and HfO₂'s on silicon 0.9 to 2.3 eV too high. Nine of the alloy channels weren't compared, SiGe among them. The channel's gap, which the barrier for electrons subtracts, is unchecked, as are the density, the permittivity and the bonds.", "properties": {}}, "caveats": ["By our own rule, a cell is partly crystallised if its cations' strongest Bragg peak is over half a perfect crystal's. Glassy ones have 0.15 to 0.4 of it, and some lie between.", "The hybrid's gaps of these glasses can miss those of real films by about 2 eV either way. Silica's is 9.9 eV against a measured 8.9 (Afanas'ev and Stesmans, 2000)."], "quench_ps": 13.8, "partly_crystallised": false, "density_g_cm3": 2.569, "optical_permittivity_zz": 2.421, "gap_ev": {"r2scan": 4.646, "hse06": 5.751, "dielectric_dependent_pbe0": 8.155, "dielectric_dependent_pbe0_with_vibrations": 8.1}, "cations": {"Al": {"anions_around": 4.361, "median_bond_angstrom": 1.794}, "Si": {"anions_around": 4.0, "median_bond_angstrom": 1.619}}, "largest_force_left_ev_angstrom": 0.034, "structure_from_learned_potential": {"lattice_angstrom": [[11.599, 0.0, 0.0], [0.0, 11.599, 0.0], [0.0, 0.0, 11.599]], "sites_fractional": [["O", 0.3562, 0.5251, 0.0428], ["O", 0.1577, 0.3321, 0.3305], ["O", 0.7927, 0.7413, 0.9407], ["O", 0.108, 0.2996, 0.0188], ["Al", 0.4459, 0.6927, 0.5055], ["O", 0.2943, 0.5391, 0.287], ["O", 0.0205, 0.0997, 0.9358], ["Al", 0.8312, 0.5802, 0.1967], ["Al", 0.8025, 0.9788, 0.6388], ["Al", 0.4116, 0.3628, 0.0537], ["O", 0.6164, 0.077, 0.1306], ["Al", 0.5785, 0.0136, 0.8143], ["Al", 0.0045, 0.619, 0.417], ["O", 0.274, 0.8945, 0.7829], ["Al", 0.8988, 0.486, 0.5846], ["O", 0.2852, 0.4751, 0.7599], ["Al", 0.6979, 0.7773, 0.2944], ["Al", 0.432, 0.6397, 0.9743], ["Al", 0.9386, 0.3148, 0.7709], ["Al", 0.121, 0.3242, 0.1746], ["O", 0.7649, 0.5484, 0.5586], ["O", 0.8567, 0.0735, 0.534], ["O", 0.7572, 0.2584, 0.2513], ["O", 0.7206, 0.6858, 0.4098], ["Al", 0.3875, 0.8447, 0.8682], ["Al", 0.2386, 0.5277, 0.1414], ["O", 0.8241, 0.9728, 0.08], ["O", 0.0231, 0.8724, 0.2323], ["O", 0.796, 0.8747, 0.5266], ["O", 0.4257, 0.204, 0.0573], ["O", 0.0922, 0.2655, 0.7934], ["Al", 0.7918, 0.7176, 0.5451], ["O", 0.4822, 0.3967, 0.6674], ["Si", 0.2076, 0.9592, 0.6817], ["Si", 0.4404, 0.8784, 0.3256], ["O", 0.498, 0.1631, 0.54], ["Al", 0.3008, 0.6164, 0.7317], ["Al", 0.9158, 0.2054, 0.5718], ["O", 0.8853, 0.5372, 0.0615], ["O", 0.5568, 0.8143, 0.291], ["O", 0.3923, 0.7816, 0.0151], ["O", 0.3652, 0.7634, 0.3823], ["O", 0.6824, 0.038, 0.916], ["O", 0.5334, 0.7935, 0.5594], ["O", 0.4702, 0.1189, 0.7899], ["Al", 0.5277, 0.1899, 0.1693], ["Si", 0.6924, 0.9977, 0.0476], ["O", 0.9494, 0.6963, 0.8112], ["O", 0.279, 0.0696, 0.6274], ["O", 0.0573, 0.5547, 0.9158], ["O", 0.4435, 0.9787, 0.42], ["O", 0.6145, 0.8717, 0.0586], ["Si", 0.526, 0.0959, 0.4208], ["Al", 0.1752, 0.7264, 0.5747], ["Si", 0.0447, 0.7452, 0.1851], ["O", 0.9899, 0.4932, 0.7074], ["Si", 0.884, 0.2167, 0.2852], ["O", 0.1489, 0.6575, 0.7149], ["O", 0.2891, 0.3589, 0.1656], ["O", 0.8742, 0.3415, 0.6281], ["O", 0.6169, 0.3889, 0.4221], ["Al", 0.6053, 0.8373, 0.6754], ["Al", 0.6732, 0.7291, 0.0339], ["O", 0.7958, 0.8877, 0.3015], ["Al", 0.7911, 0.9934, 0.4143], ["O", 0.6568, 0.0553, 0.4129], ["O", 0.9413, 0.6755, 0.54], ["O", 0.4238, 0.9861, 0.9584], ["O", 0.1455, 0.6748, 0.4334], ["O", 0.0996, 0.044, 0.7205], ["O", 0.8825, 0.9302, 0.7652], ["O", 0.9113, 0.3654, 0.9052], ["O", 0.9011, 0.1635, 0.7294], ["O", 0.3107, 0.2629, 0.6981], ["Al", 0.0011, 0.4332, 0.0039], ["Al", 0.8967, 0.9522, 0.2081], ["Al", 0.4588, 0.9012, 0.0802], ["Al", 0.6567, 0.3663, 0.2745], ["O", 0.8876, 0.0755, 0.2993], ["O", 0.5253, 0.8673, 0.8017], ["Al", 0.9254, 0.6553, 0.9687], ["Al", 0.9699, 0.0518, 0.8047], ["O", 0.3675, 0.3696, 0.4482], ["Al", 0.0565, 0.3304, 0.4407], ["O", 0.9838, 0.2632, 0.2016], ["Al", 0.6733, 0.5382, 0.4347], ["O", 0.5763, 0.6274, 0.9948], ["O", 0.7419, 0.4966, 0.2858], ["O", 0.9619, 0.6484, 0.2696], ["Al", 0.4923, 0.4105, 0.5144], ["Si", 0.1162, 0.1996, 0.9211], ["O", 0.6591, 0.9842, 0.6853], ["Al", 0.4074, 0.1501, 0.6534], ["O", 0.3201, 0.6686, 0.5897], ["O", 0.1784, 0.6957, 0.1952], ["Si", 0.3794, 0.3744, 0.7599], ["O", 0.7337, 0.7516, 0.6947], ["O", 0.3859, 0.9247, 0.2076], ["O", 0.0052, 0.7423, 0.0555], ["O", 0.0787, 0.2389, 0.5631], ["Al", 0.8313, 0.7902, 0.8026], ["O", 0.5208, 0.565, 0.4814], ["O", 0.2429, 0.1479, 0.906], ["O", 0.0967, 0.4734, 0.1315], ["Al", 0.2532, 0.6776, 0.3266], ["O", 0.922, 0.2598, 0.4166], ["Al", 0.1703, 0.191, 0.678], ["Al", 0.389, 0.1339, 0.9277], ["O", 0.3829, 0.6836, 0.8332], ["O", 0.4906, 0.1759, 0.3121], ["O", 0.7411, 0.7001, 0.1684], ["Si", 0.0421, 0.5943, 0.7825], ["O", 0.4139, 0.3441, 0.8937], ["O", 0.5458, 0.3486, 0.1636], ["O", 0.1625, 0.8711, 0.586], ["O", 0.0009, 0.4727, 0.4621], ["Al", 0.3013, 0.3874, 0.3219]]}, "structure_after_r2scan": {"lattice_angstrom": [[11.249, 0.093, 0.04], [0.093, 11.745, 0.119], [0.04, 0.119, 11.629]], "sites_fractional": [["O", 0.3544, 0.5239, 0.0389], ["O", 0.1596, 0.3311, 0.3316], ["O", 0.7888, 0.7437, 0.9445], ["O", 0.1058, 0.2962, 0.0197], ["Al", 0.44, 0.7022, 0.5066], ["O", 0.3026, 0.5336, 0.2828], ["O", 0.0194, 0.0959, 0.9414], ["Al", 0.8329, 0.5822, 0.1968], ["Al", 0.8027, 0.9848, 0.6457], ["Al", 0.4143, 0.3662, 0.0562], ["O", 0.638, 0.0879, 0.1282], ["Al", 0.5697, 0.0095, 0.8289], ["Al", 0.0045, 0.6158, 0.4156], ["O", 0.2661, 0.8882, 0.777], ["Al", 0.8972, 0.4701, 0.5917], ["O", 0.2748, 0.4723, 0.7545], ["Al", 0.7076, 0.7829, 0.2991], ["Al", 0.4276, 0.6416, 0.9736], ["Al", 0.9238, 0.2976, 0.7816], ["Al", 0.1232, 0.3229, 0.1751], ["O", 0.777, 0.5565, 0.5622], ["O", 0.8558, 0.0748, 0.535], ["O", 0.7503, 0.2606, 0.2588], ["O", 0.7325, 0.6916, 0.4156], ["Al", 0.3817, 0.8243, 0.8472], ["Al", 0.2356, 0.5276, 0.1413], ["O", 0.8343, 0.9628, 0.0838], ["O", 0.0371, 0.8669, 0.2269], ["O", 0.7977, 0.8793, 0.5351], ["O", 0.4413, 0.2138, 0.0572], ["O", 0.085, 0.2575, 0.7962], ["Al", 0.8038, 0.7244, 0.5507], ["O", 0.4818, 0.4008, 0.6687], ["Si", 0.2023, 0.9564, 0.6742], ["Si", 0.4375, 0.8804, 0.3166], ["O", 0.4953, 0.157, 0.5319], ["Al", 0.2944, 0.612, 0.7221], ["Al", 0.9122, 0.203, 0.5743], ["O", 0.878, 0.5349, 0.0613], ["O", 0.5639, 0.8231, 0.2949], ["O", 0.3854, 0.7895, 0.9974], ["O", 0.3661, 0.7644, 0.3748], ["O", 0.6955, 0.0269, 0.9129], ["O", 0.5217, 0.8053, 0.5612], ["O", 0.4785, 0.1292, 0.7845], ["Al", 0.5464, 0.1988, 0.1684], ["Si", 0.7009, 0.9969, 0.0478], ["O", 0.9388, 0.6855, 0.8108], ["O", 0.2792, 0.0674, 0.6282], ["O", 0.0541, 0.5465, 0.9155], ["O", 0.4312, 0.9838, 0.4043], ["O", 0.6134, 0.8774, 0.0631], ["Si", 0.5213, 0.094, 0.4124], ["Al", 0.1427, 0.7268, 0.5684], ["Si", 0.0493, 0.7408, 0.1801], ["O", 0.9913, 0.4886, 0.7059], ["Si", 0.8821, 0.2163, 0.2888], ["O", 0.141, 0.6591, 0.7158], ["O", 0.291, 0.3569, 0.1655], ["O", 0.8643, 0.3325, 0.638], ["O", 0.6229, 0.3987, 0.432], ["Al", 0.6044, 0.845, 0.671], ["Al", 0.671, 0.736, 0.0426], ["O", 0.812, 0.8862, 0.3108], ["Al", 0.7953, 0.9922, 0.4185], ["O", 0.6549, 0.0481, 0.4059], ["O", 0.9656, 0.6948, 0.5391], ["O", 0.4494, 0.0086, 0.9535], ["O", 0.1485, 0.6687, 0.4245], ["O", 0.095, 0.0421, 0.7213], ["O", 0.8852, 0.924, 0.7683], ["O", 0.901, 0.3597, 0.9097], ["O", 0.8895, 0.152, 0.7353], ["O", 0.308, 0.2617, 0.6937], ["Al", 0.9946, 0.4279, 0.0043], ["Al", 0.9081, 0.9527, 0.2123], ["Al", 0.4523, 0.9067, 0.0644], ["Al", 0.6561, 0.3759, 0.2831], ["O", 0.8925, 0.0766, 0.3005], ["O", 0.5229, 0.8635, 0.8007], ["Al", 0.9221, 0.651, 0.9683], ["Al", 0.9665, 0.0441, 0.8141], ["O", 0.3695, 0.3749, 0.4511], ["Al", 0.0565, 0.3294, 0.4419], ["O", 0.982, 0.2649, 0.2036], ["Al", 0.6792, 0.5474, 0.4398], ["O", 0.5727, 0.6351, 0.0083], ["O", 0.7453, 0.5023, 0.2919], ["O", 0.9648, 0.6464, 0.2675], ["Al", 0.4922, 0.4227, 0.518], ["Si", 0.1159, 0.1958, 0.9255], ["O", 0.6552, 0.9866, 0.6914], ["Al", 0.4101, 0.1491, 0.6506], ["O", 0.3089, 0.6716, 0.5841], ["O", 0.1861, 0.6856, 0.1868], ["Si", 0.3729, 0.372, 0.7562], ["O", 0.7313, 0.7512, 0.6945], ["O", 0.3811, 0.9169, 0.1951], ["O", 0.0062, 0.7351, 0.0523], ["O", 0.0759, 0.2375, 0.5656], ["Al", 0.8256, 0.7891, 0.8054], ["O", 0.5225, 0.5757, 0.4858], ["O", 0.2476, 0.1471, 0.9101], ["O", 0.0928, 0.4692, 0.1311], ["Al", 0.2607, 0.6709, 0.3217], ["O", 0.9184, 0.2609, 0.4192], ["Al", 0.1678, 0.1861, 0.6813], ["Al", 0.4009, 0.1561, 0.9238], ["O", 0.3815, 0.671, 0.8266], ["O", 0.4911, 0.1809, 0.3064], ["O", 0.7446, 0.7054, 0.1739], ["Si", 0.0378, 0.5871, 0.7823], ["O", 0.4058, 0.3358, 0.8904], ["O", 0.5487, 0.3594, 0.1686], ["O", 0.1544, 0.8723, 0.5796], ["O", 0.9968, 0.4711, 0.4657], ["Al", 0.3079, 0.3839, 0.3208]]}, "run_times": ["r²SCAN and HSE06 on the channel's crystal in our DFT code (8 atoms): 227 s on 16 vCPUs (AMD EPYC).", "melt and quench of the insulator on the channel with PET-MAD, 10 runs (247 atoms): 513 to 1,923 s each on 16 vCPUs (AMD EPYC, Intel Xeon).", "r²SCAN relaxation of the stack in our DFT code, 10 runs (247 atoms): 156 to 688 s each on 16 vCPUs (AMD EPYC, Intel Xeon).", "melt, quench and vibrations of the glass with PET-MAD, on its energy's gradient, 6 runs (117 atoms): 5,749 to 5,872 s each on 4 vCPUs (AMD EPYC).", "r²SCAN relaxation of the glass in our DFT code, 6 runs (117 atoms): 71 to 146 s each on 16 vCPUs (AMD EPYC).", "levels of the glass in our DFT code, once with HSE06 and twice with dielectric-dependent PBE0, 6 runs (117 atoms): 137 to 496 s each on 16 vCPUs (AMD EPYC, Intel Xeon)."]}